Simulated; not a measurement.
{"formula": "LiAc3Cr2O9", "space_group": "C2", "property": "electric field gradients and quadrupole couplings", "method": {"name": "r²SCAN+U (U = 1 eV on Cr)", "program": "dft", "known_error": "In our tests on 74 crystals, none a known magnet or with a U, 83 quadrupole couplings lay typically 10% from the measured ones, but small ones can be far off, and in four salts with nearly degenerate d orbitals Fe's Mössbauer splittings were mostly 1.6 to 3 times too large."}, "notes": ["The gradients are for atoms at rest. Vzz is the tensor's principal value of largest size. A coupling is the size of eQVzz/h, for the isotope's tabulated quadrupole moment Q (Stone, IAEA, INDC(NDS)-0833, 2021). A site's number counts its element's sites in the structure's order.", "We haven't compared a gradient at Ac1 and Ac2 with measurement, so the known error doesn't cover it.", "The gradients are those of the magnetic state, whose order, uneven filling of the orbitals or slight distortion can give a site a gradient or an asymmetry that the structure's symmetry forbids. Where it makes a site's atoms differ, the largest is given. An NQR line leaves out the hyperfine field of that order, which would split it.", "The values leave out spin–orbit coupling.", "The remaining notes are on the crystal's structure and ground state.", "r²SCAN+U can choose the wrong magnetic order, or give one to a crystal that really has none.", "With a U, an order of the d orbitals can distort a crystal far more than it really does."], "caution": "The crystal's structure or ground state is in some doubt; see the notes after the results.", "structure": {"cell": {"a": 9.53, "b": 5.569, "c": 6.799, "beta": 90.92}, "sites": [["Li", "2a", 0, 0, 0], ["Cr", "4c", 0.1685, 0.5007, 0.6728], ["Ac", "2b", 0, 0.9976, 0.5], ["Ac", "4c", 0.1656, 0.5054, 0.1595], ["O", "2b", 0, 0.4964, 0.5], ["O", "4c", 0.0869, 0.27, 0.8243], ["O", "4c", 0.0885, 0.748, 0.826], ["O", "4c", 0.172, 0.012, 0.1794], ["O", "4c", 0.2453, 0.7381, 0.4917]], "relaxed_in": "r²SCAN+U (U = 1 eV on Cr)", "starting_structure": "a calculated one from the Alexandria database"}, "values": {"sites": {"Li": {"Vzz_1e21_V_per_m2": -0.039, "asymmetry": 0.62, "Vzz_axis": "at 41° to its shortest bond (to O)", "isotope": "7Li", "quadrupole_coupling_size_MHz": 0.038, "highest_NQR_line_MHz": 0.02}, "Cr": {"Vzz_1e21_V_per_m2": -8.31, "asymmetry": 0.14, "isotope": "53Cr", "quadrupole_coupling_size_MHz": 30.2, "highest_NQR_line_MHz": 15.1}, "Ac1": {"Vzz_1e21_V_per_m2": 3.6, "asymmetry": 0.67}, "Ac2": {"Vzz_1e21_V_per_m2": 7.76, "asymmetry": 0.55}, "O1": {"Vzz_1e21_V_per_m2": 4.36, "asymmetry": 0.05, "isotope": "17O", "quadrupole_coupling_size_MHz": 2.7, "highest_NQR_line_MHz": 0.808}, "O2": {"Vzz_1e21_V_per_m2": -3.58, "asymmetry": 0.45, "isotope": "17O", "quadrupole_coupling_size_MHz": 2.21, "highest_NQR_line_MHz": 0.64}, "O3": {"Vzz_1e21_V_per_m2": 3.69, "asymmetry": 0.06, "isotope": "17O", "quadrupole_coupling_size_MHz": 2.29, "highest_NQR_line_MHz": 0.685}, "O4": {"Vzz_1e21_V_per_m2": -3.81, "asymmetry": 0.22, "isotope": "17O", "quadrupole_coupling_size_MHz": 2.36, "highest_NQR_line_MHz": 0.701}, "O5": {"Vzz_1e21_V_per_m2": 4.91, "asymmetry": 0.28, "isotope": "17O", "quadrupole_coupling_size_MHz": 3.04, "highest_NQR_line_MHz": 0.897}}}, "ground_state": {"method": "r²SCAN+U", "program": "dft", "energy_above_hull_meV_per_atom": 0, "magnetic_order": "antiferromagnetic"}, "notes_on_the_results": {"notes": ["The remaining notes are on the crystal's structure and ground state.", "The crystal's relaxation began in space group P-3m1 with 15 atoms in the primitive cell, and didn't keep that symmetry.", "The electrons with a U may settle in several states, and this is the lowest that a search found in this cell.", "In our tests on oxides of tetravalent or pentavalent Cr, so narrow a gap in r²SCAN with a U was typically a quarter of HSE06's. So it may be several times too narrow, though the only one that we could set against measurement was too wide."]}, "run_times": {"this_property": ["r²SCAN+U single point with electric field gradients (30 atoms, 144 k-points, spin-polarised): 1.8 min on 16 vCPUs (AMD EPYC)."]}}